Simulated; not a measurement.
{"formula": "C14H11O4Rb", "space_group": "C2/c", "property": "effective masses", "method": {"name": "r²SCAN+rVV10 without spin–orbit coupling or phonons, as the bare bands' conductivity masses, averaged over each edge's carriers at 300 K", "program": "The DFT code and BoltzTraP2 26.3.1"}, "notes": ["The layers lie in the bc plane.", "A carrier's mass is the harmonic mean over directions.", "The distance to the next band is the least at one k-point, among the states within 0.1 eV of the edge.", "Values are capped at 50 mₑ. A heavier mass is only rough, and the interpolation's noise can make it far too light.", "Coordinates of k are in the reciprocal axes of the conventional cell.", "The remaining notes are on the crystal's structure and ground state.", "The gap in r²SCAN+rVV10 is typically 20 to 30% too narrow, by our tests."], "caution": "Some of these results are doubtful; see the notes after them.", "structure": {"cell": {"a": 28.891, "b": 3.753, "c": 11.281, "beta": 94.77}, "sites": [["Rb", "4e", 0, 0.4012, 0.25], ["H", "4a", 0, 0, 0], ["H", "8f", 0.1034, 0.0108, 0.7165], ["H", "8f", 0.1377, 0.3988, 0.8803], ["H", "8f", 0.183, 0.1144, 0.302], ["H", "8f", 0.218, 0.4677, 0.4668], ["H", "8f", 0.2406, 0.3856, 0.1777], ["C", "8f", 0.0687, 0.1028, 0.9858], ["C", "8f", 0.1159, 0.1843, 0.0423], ["C", "8f", 0.1284, 0.1079, 0.1617], ["C", "8f", 0.1483, 0.3377, 0.9724], ["C", "8f", 0.1733, 0.1793, 0.2096], ["C", "8f", 0.1929, 0.4116, 0.021], ["C", "8f", 0.2056, 0.3306, 0.1397], ["O", "8f", 0.0376, 0.0062, 0.0563], ["O", "8f", 0.0602, 0.1295, 0.8766]], "relaxed_in": "r²SCAN+rVV10", "starting_structure": "a measured one from the Crystallography Open Database"}, "values": {"electron_mass_mₑ": 4.0, "electron_masses_by_direction_mₑ": {"along b": 2.4, "at 2° from c": 3.3, "at 2° from the normal to the bc plane": 33}, "electron_mass_within_layers_mₑ": 2.8, "electron_density_of_states_mass_mₑ": 3.8, "effective_density_of_conduction_states_at_300_K_per_cm3": 1.8e+20, "conduction_bottom_at": "zone-boundary point k = (0.5, 0.5, 0)", "distance_to_the_next_conduction_band_eV": 0.0, "hole_mass_mₑ": 2.8, "hole_masses_by_direction_mₑ": {"along b": 1.0, "along c": 19, "normal to the bc plane": "over 50"}, "hole_mass_within_layers_mₑ": 1.9, "hole_density_of_states_mass_mₑ": 4.7, "effective_density_of_valence_states_at_300_K_per_cm3": 2.6e+20, "valence_top_at": "zone-boundary point k = (1, 0, 0)", "distance_to_the_next_valence_band_eV": 0.0}, "ground_state": {"method": "r²SCAN+rVV10", "program": "dft", "energy_above_hull_meV_per_atom": 145, "magnetic_order": "none"}, "notes_on_the_results": {"notes": ["Holes, whose edge lies at the zone-boundary point k = (1, 0, 0): 1.00 mₑ along b, 19.3 along c and 330 normal to the bc plane, with a harmonic mean of 2.84. Within the layers the mass runs from 1.00 mₑ along b to 19.3 along c, with a harmonic mean of 1.90. Their density-of-states mass, with all bands and valleys, is 4.73 mₑ. At the edge's own wavevector, the next band lies 0.04 eV lower. Among the states within 0.1 eV of the edge, that vertical distance falls to zero.", "HSE06 puts the valence top at Γ, so the holes' masses may differ from these.", "The remaining notes are on the crystal's structure and ground state.", "Its volume ends 5% smaller than in the measured structure from which it began. The calculation leaves out thermal and zero-point expansion."], "on_the_method": {"known_error": "We have no test on bands as narrow as its electrons', whose masses depend strongly on the functional, and whose real carriers often hop as small polarons, while in our tests the holes' masses of nine semiconductors were 13% off HSE06's."}}, "run_times": {"this_property": ["r²SCAN+rVV10 single point with band energies, 5 runs (60 atoms, 24 k-points): from 7 s (bands at 1 k-point) to 51 s (bands at 320 k-points) on 16 vCPUs (AMD EPYC), summing to 2.6 min.", "BoltzTraP2, band interpolation and Boltzmann transport (60 atoms, 13 bands, 106 irreducible k-points): 8 s on 4 vCPUs (AMD EPYC).", "Together these used 42 vCPU-minutes."]}}